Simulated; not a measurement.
{"series": "Responses to fields and strains: Fluorite oxides, in a cell of 32 formula units, as a (111) film at -2% strain", "what_changes": "the host", "about": "These values are gathered from the members' own records, and the series may have further members that aren't given here. A pair of members is compared in the methods that have both. The methods disagree on it if two put it in opposite orders, each by more than any stated margin, and it's otherwise too close to tell if one is within that margin. Signs are counted likewise. A percentage is null where the mean size is within the margin. Agreement between methods doesn't show that they're right.", "quantities": [{"quantity": "the polar phase's static permittivity normal to the film", "methods_and_checks": ["DFT, for one domain at 0 K, from structures that the learned potential PET-MAD proposed. Each functional has its own relaxations. Against measurements, the static permittivity of stress-free cells in r²SCAN+rVV10 had errors of −31 to +145% (8 values) in HfO2 and its alloys and −11 to +27% (6 values) in ZrO2 and its alloys."], "members": [{"member": "Hf0.5Zr0.5O2", "r²SCAN+rVV10": 23.0, "r²SCAN": 23.8, "PBEsol": 24.4, "LDA": 22.9}, {"member": "HfO2", "r²SCAN+rVV10": 21.3, "r²SCAN": 21.9, "PBEsol": 22.6, "LDA": 21.4}, {"member": "ZrO2", "r²SCAN+rVV10": 25.0, "r²SCAN": 25.9, "PBEsol": 26.3, "LDA": 24.5}], "agreement": {"margin": 0.2, "all methods": {"on_each_member's_sign": {"agree": 3, "disagree": 0}, "on_each_pair's_order": {"agree": 3, "disagree": 0}}, "r²SCAN against r²SCAN+rVV10": {"on_each_member's_sign": {"agree": 3, "disagree": 0}, "on_each_pair's_order": {"agree": 3, "disagree": 0}, "mean_difference": 0.767, "mean_absolute_difference_as_percent_of_the_mean_size": 3.3, "mean_absolute_difference_in_changes_between_members_as_percent_of_their_mean_size": 8.1}, "PBEsol against r²SCAN+rVV10": {"on_each_member's_sign": {"agree": 3, "disagree": 0}, "on_each_pair's_order": {"agree": 3, "disagree": 0}, "mean_difference": 1.33, "mean_absolute_difference_as_percent_of_the_mean_size": 5.8, "mean_absolute_difference_in_changes_between_members_as_percent_of_their_mean_size": 2.7}, "LDA against r²SCAN+rVV10": {"on_each_member's_sign": {"agree": 3, "disagree": 0}, "on_each_pair's_order": {"agree": 3, "disagree": 0}, "mean_difference": -0.167, "mean_absolute_difference_as_percent_of_the_mean_size": 1.0, "mean_absolute_difference_in_changes_between_members_as_percent_of_their_mean_size": 16.2}}}, {"quantity": "the polar phase's e33, in C/m²", "methods_and_checks": ["DFT, for one domain at 0 K, from structures that the learned potential PET-MAD proposed. Each functional has its own relaxations. Signs are for an axis along the polarisation, as counted from the fluorite structure. This quantity wasn't checked against measurements in HfO2 or ZrO2."], "members": [{"member": "Hf0.5Zr0.5O2", "r²SCAN+rVV10": -1.94, "r²SCAN": -1.72, "PBEsol": -1.85, "LDA": -2.11}, {"member": "HfO2", "r²SCAN+rVV10": -1.75, "r²SCAN": -1.55, "PBEsol": -1.67, "LDA": -1.88}, {"member": "ZrO2", "r²SCAN+rVV10": -2.21, "r²SCAN": -1.94, "PBEsol": -2.08, "LDA": -2.4}], "agreement": {"margin": 0.015, "all methods": {"on_each_member's_sign": {"agree": 3, "disagree": 0}, "on_each_pair's_order": {"agree": 3, "disagree": 0}}, "r²SCAN against r²SCAN+rVV10": {"on_each_member's_sign": {"agree": 3, "disagree": 0}, "on_each_pair's_order": {"agree": 3, "disagree": 0}, "mean_difference": 0.23, "mean_absolute_difference_as_percent_of_the_mean_size": 11.7, "mean_absolute_difference_in_changes_between_members_as_percent_of_their_mean_size": 15.2}, "PBEsol against r²SCAN+rVV10": {"on_each_member's_sign": {"agree": 3, "disagree": 0}, "on_each_pair's_order": {"agree": 3, "disagree": 0}, "mean_difference": 0.1, "mean_absolute_difference_as_percent_of_the_mean_size": 5.1, "mean_absolute_difference_in_changes_between_members_as_percent_of_their_mean_size": 10.9}, "LDA against r²SCAN+rVV10": {"on_each_member's_sign": {"agree": 3, "disagree": 0}, "on_each_pair's_order": {"agree": 3, "disagree": 0}, "mean_difference": -0.163, "mean_absolute_difference_as_percent_of_the_mean_size": 8.3, "mean_absolute_difference_in_changes_between_members_as_percent_of_their_mean_size": 13.0}}}, {"quantity": "the polar phase's d33 with its plane clamped, in pm/V", "methods_and_checks": ["DFT, for one domain at 0 K, from structures that the learned potential PET-MAD proposed. Each functional has its own relaxations. Signs are for an axis along the polarisation, as counted from the fluorite structure. This quantity wasn't checked against measurements in HfO2 or ZrO2."], "members": [{"member": "Hf0.5Zr0.5O2", "r²SCAN+rVV10": -3.1, "r²SCAN": -3.34, "PBEsol": -3.06, "LDA": -2.74}, {"member": "HfO2", "r²SCAN+rVV10": -2.49, "r²SCAN": -2.71, "PBEsol": -2.52, "LDA": -2.19}, {"member": "ZrO2", "r²SCAN+rVV10": -3.53, "r²SCAN": -3.79, "PBEsol": -3.43, "LDA": -3.14}], "agreement": {"margin": 0.05, "all methods": {"on_each_member's_sign": {"agree": 3, "disagree": 0}, "on_each_pair's_order": {"agree": 3, "disagree": 0}}, "r²SCAN against r²SCAN+rVV10": {"on_each_member's_sign": {"agree": 3, "disagree": 0}, "on_each_pair's_order": {"agree": 3, "disagree": 0}, "mean_difference": -0.24, "mean_absolute_difference_as_percent_of_the_mean_size": 7.9, "mean_absolute_difference_in_changes_between_members_as_percent_of_their_mean_size": 3.8}, "PBEsol against r²SCAN+rVV10": {"on_each_member's_sign": {"agree": 3, "disagree": 0}, "on_each_pair's_order": {"agree": 3, "disagree": 0}, "mean_difference": 0.0367, "mean_absolute_difference_as_percent_of_the_mean_size": 1.9, "mean_absolute_difference_in_changes_between_members_as_percent_of_their_mean_size": 12.5}, "LDA against r²SCAN+rVV10": {"on_each_member's_sign": {"agree": 3, "disagree": 0}, "on_each_pair's_order": {"agree": 3, "disagree": 0}, "mean_difference": 0.35, "mean_absolute_difference_as_percent_of_the_mean_size": 11.5, "mean_absolute_difference_in_changes_between_members_as_percent_of_their_mean_size": 8.7}}}, {"quantity": "the tetragonal phase's static permittivity normal to the film, with its fourfold axis at about 55° to the film's normal", "methods_and_checks": ["DFT, for one domain at 0 K, from structures that the learned potential PET-MAD proposed. Each functional has its own relaxations. Against measurements, the static permittivity of stress-free cells in r²SCAN+rVV10 had errors of −31 to +145% (8 values) in HfO2 and its alloys and −11 to +27% (6 values) in ZrO2 and its alloys."], "members": [{"member": "Hf0.5Zr0.5O2", "note": "In every method the tetragonal cell has distorted with the cell's own period, and only 0% of the Hf and Zr that could have eight bonds keep them. That can halve its permittivity.", "r²SCAN+rVV10": 19.4, "r²SCAN": 19.0, "PBEsol": 19.4, "LDA": 20.4}, {"member": "ZrO2", "r²SCAN+rVV10": 66.5, "r²SCAN": 67.0, "PBEsol": 71.1, "LDA": 49.6}], "agreement": {"margin": 0.5, "all methods": {"on_each_member's_sign": {"agree": 2, "disagree": 0}, "on_each_pair's_order": {"agree": 1, "disagree": 0}}, "r²SCAN against r²SCAN+rVV10": {"on_each_member's_sign": {"agree": 2, "disagree": 0}, "on_each_pair's_order": {"agree": 1, "disagree": 0}, "mean_difference": 0.05, "mean_absolute_difference_as_percent_of_the_mean_size": 1.0, "mean_absolute_difference_in_changes_between_members_as_percent_of_their_mean_size": 1.9}, "PBEsol against r²SCAN+rVV10": {"on_each_member's_sign": {"agree": 2, "disagree": 0}, "on_each_pair's_order": {"agree": 1, "disagree": 0}, "mean_difference": 2.3, "mean_absolute_difference_as_percent_of_the_mean_size": 5.4, "mean_absolute_difference_in_changes_between_members_as_percent_of_their_mean_size": 9.8}, "LDA against r²SCAN+rVV10": {"on_each_member's_sign": {"agree": 2, "disagree": 0}, "on_each_pair's_order": {"agree": 1, "disagree": 0}, "mean_difference": -7.95, "mean_absolute_difference_as_percent_of_the_mean_size": 20.8, "mean_absolute_difference_in_changes_between_members_as_percent_of_their_mean_size": 38.0}}}, {"quantity": "the monoclinic phase's static permittivity normal to the film, with its long axis (when stress-free) at about 55° to the film's normal, its twofold axis at about 55° to the film's normal and the normal within its acute angle", "methods_and_checks": ["DFT, for one domain at 0 K, from structures that the learned potential PET-MAD proposed. Each functional has its own relaxations. Against measurements, the static permittivity of stress-free cells in r²SCAN+rVV10 had errors of −31 to +145% (8 values) in HfO2 and its alloys and −11 to +27% (6 values) in ZrO2 and its alloys."], "members": [{"member": "Hf0.5Zr0.5O2", "note": "In every method the monoclinic cell lies 35 to 40% of the way from the pure phase to the tetragonal phase, so its permittivity can be far from an undistorted one's.", "r²SCAN+rVV10": 20.2, "r²SCAN": 20.4, "PBEsol": 20.9, "LDA": 20.4}, {"member": "HfO2", "note": "In every method the monoclinic cell lies 29 to 33% of the way from the pure phase to the tetragonal phase, so its permittivity can be far from an undistorted one's.", "r²SCAN+rVV10": 19.1, "r²SCAN": 19.5, "PBEsol": 19.9, "LDA": 19.1}], "agreement": {"margin": 0.2, "all methods": {"on_each_member's_sign": {"agree": 2, "disagree": 0}, "on_each_pair's_order": {"agree": 1, "disagree": 0}}, "r²SCAN against r²SCAN+rVV10": {"on_each_member's_sign": {"agree": 2, "disagree": 0}, "on_each_pair's_order": {"agree": 1, "disagree": 0}, "mean_difference": 0.3, "mean_absolute_difference_as_percent_of_the_mean_size": 1.5, "mean_absolute_difference_in_changes_between_members_as_percent_of_their_mean_size": 18.2}, "PBEsol against r²SCAN+rVV10": {"on_each_member's_sign": {"agree": 2, "disagree": 0}, "on_each_pair's_order": {"agree": 1, "disagree": 0}, "mean_difference": 0.75, "mean_absolute_difference_as_percent_of_the_mean_size": 3.8, "mean_absolute_difference_in_changes_between_members_as_percent_of_their_mean_size": 9.1}, "LDA against r²SCAN+rVV10": {"on_each_member's_sign": {"agree": 2, "disagree": 0}, "on_each_pair's_order": {"agree": 1, "disagree": 0}, "mean_difference": 0.1, "mean_absolute_difference_as_percent_of_the_mean_size": 0.5, "mean_absolute_difference_in_changes_between_members_as_percent_of_their_mean_size": 18.2}}}]}